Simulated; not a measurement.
{"material": "amorphous Ge₃₄Ga₂₁Se₄₅", "family": "infrared chalcogenide glasses", "design": {"base": "Se", "second": "Ga", "second_percent": 21, "third": "Ge", "third_percent": 34, "fourth": null, "fourth_percent": 0}, "nominal_atomic_percent": {"Ga": 21.0, "Ge": 34.0, "Se": 45.0}, "method": "One cell of this glass, which learned potentials quenched from the melt and DFT then relaxed. One cell's values scatter about the glass's. The melts were cooled under a load, which was chosen to bring six trial glasses near their measured densities. So fast a quench leaves more disorder than a real glass has, and the composition may really crystallise or unmix. VASP then calculated the cells in r²SCAN+rVV10 at one k-point, without spin. A cell counts as relaxed if no force is over 0.15 eV/Å. A learned potential proposes how the ions follow a strain or a field, and directions in which it slides are pinned. That can leave one cell's modulus a fifth too high. The moduli are Voigt's averages, an upper bound. Neighbours are counted within 0.4 Å of the sum of their covalent radii but not across four-membered rings, and their means are over the atoms. The mean bond length averages each kind of bond's median. The formation energy is from the elements' crystals and molecules, whose runs had their own cutoff and k-meshes, with no correction. The electrons' responses are plain r²SCAN's. The spectrum is of independent electrons on a finer mesh, with the empty bands raised by HSE06's shift. Tauc's line is fitted where α is 100,000 to 400,000 per cm. The index is at 1550 nm, from that spectrum alone. The index leaves out the defects' absorption, below the Tauc gap or under 0.25 eV in r²SCAN. A nearly gapless cell's index can be a fifth from the others'.", "check_against_measurements": {"summary": "Against measurements on chalcogenide films and glasses, this method's mean error, and its root-mean-square error in a change, were: density 3% low and 4% (32 cases, and 1 with no value); Young's modulus 14% low and 20% (32 cases); index 7% high and 11% (18 cases); dielectric constant κ 4% high and 24% (8 cases, and 2 with no value); Tauc gap 22% low and 29% (27 cases). Over amorphous materials of all sorts, they were 1% high and 2% for 50 bond lengths, and 1% high and 13% for 53 coordination numbers. Between like materials the Tauc gap did no better than predicting no change. There were too few cases to judge dielectric constant κ. No formation energy or thermal conductivity was compared.", "properties": {"density": {"bar": "met", "least_change_taken_as_resolved": "10%"}, "Young's modulus": {"bar": "missed, with an error in a change of 20%, against a bar of 13% and 44% for predicting no change", "least_change_taken_as_resolved": "22%"}, "refractive index": {"bar": "missed, with an error in a change of 11%, against a bar of 3.5% and 22% for predicting no change", "least_change_taken_as_resolved": "13%"}, "mean bond length": {"bar": "missed, with an error in a change of 2.7% among films, against a bar of 2% and 22% for predicting no change", "least_change_taken_as_resolved": "4%"}, "mean coordination number": {"bar": "missed, with an error in a change of 13% (15% among films), against a bar of 10% and 69% for predicting no change", "least_change_taken_as_resolved": "17%"}}, "failed": {"Tauc gap, between like materials": "an error in a change of 29%, against a bar of 9% and 24% for predicting no change"}}, "atoms_in_the_cell": {"Ga": 22, "Ge": 35, "Se": 46}, "density_g_per_cm3": 4.965, "youngs_modulus_gpa": 47.478, "mean_coordination": 3.34, "mean_bond_length_angstrom": 2.48, "formation_energy_ev_per_atom": -0.271, "static_dielectric_constant": 19.097, "refractive_index": 3.497, "tauc_gap_ev": 0.868, "bulk_modulus_gpa": 29.982, "shear_modulus_gpa": 19.205, "electronic_dielectric_constant": 10.852, "hse06_gap_between_levels_at_gamma_ev": 0.895, "failures": [], "structure_from_the_learned_potential": {"cubic_cell_side_angstrom": 13.737, "positions_angstrom": {"Ga": [[1.68, 9.192, 12.583], [4.488, 8.083, 0.307], [5.853, 7.021, 4.261], [5.317, 9.862, 5.976], [11.416, 3.743, 0.936], [5.196, 7.241, 9.935], [5.725, 1.085, 1.658], [8.027, 11.21, 8.92], [9.354, 5.871, 1.881], [6.579, 1.802, 11.804], [3.447, 1.523, 12.342], [12.636, 7.534, 1.078], [8.31, 0.335, 4.081], [10.652, 5.694, 12.059], [4.261, 2.152, 9.182], [2.0, 1.516, 2.125], [6.273, 11.246, 2.251], [9.379, 2.252, 10.34], [12.969, 1.339, 9.589], [12.061, 0.209, 2.728], [6.863, 3.636, 3.973], [3.073, 9.64, 2.772]], "Ge": [[6.126, 3.618, 8.52], [11.481, 6.259, 9.804], [13.132, 5.078, 8.472], [0.057, 1.547, 12.751], [13.078, 0.181, 7.451], [4.403, 3.661, 3.694], [0.3, 11.27, 1.555], [2.329, 10.029, 10.292], [3.665, 4.713, 1.459], [0.817, 3.128, 9.028], [13.494, 7.593, 3.418], [4.78, 9.691, 9.834], [13.276, 13.247, 11.236], [7.403, 9.124, 12.687], [11.404, 11.983, 10.326], [0.189, 6.871, 7.039], [4.581, 6.311, 6.254], [0.85, 5.84, 4.894], [10.605, 11.42, 4.338], [1.075, 5.916, 11.29], [10.003, 7.496, 8.175], [1.552, 12.568, 7.541], [1.401, 8.286, 8.708], [11.546, 11.99, 7.839], [8.293, 6.54, 6.448], [7.56, 2.135, 7.123], [2.973, 4.608, 5.475], [9.645, 7.897, 12.626], [9.021, 12.527, 10.853], [12.856, 3.989, 4.832], [1.875, 2.79, 6.798], [10.758, 9.862, 11.582], [13.662, 1.725, 5.553], [11.948, 8.292, 6.807], [6.288, 6.053, 8.02]], "Se": [[11.367, 8.086, 4.48], [3.301, 10.268, 0.393], [11.558, 2.873, 10.924], [12.704, 5.465, 13.47], [9.18, 11.226, 12.9], [0.829, 9.821, 3.632], [5.696, 12.789, 0.545], [11.64, 11.726, 1.92], [7.395, 3.776, 10.595], [7.069, 5.682, 2.592], [0.604, 0.187, 3.655], [9.399, 11.437, 6.935], [5.671, 11.201, 8.058], [2.06, 0.187, 0.051], [6.642, 0.397, 5.783], [13.205, 9.61, 13.558], [4.035, 1.245, 3.429], [3.307, 0.925, 7.323], [5.956, 10.757, 11.598], [8.601, 3.643, 5.632], [2.698, 3.275, 10.749], [1.381, 3.736, 1.693], [13.109, 10.385, 7.025], [11.68, 3.938, 6.955], [8.469, 11.963, 2.953], [9.251, 1.006, 8.36], [10.187, 8.086, 1.314], [3.877, 7.355, 2.648], [6.708, 9.042, 1.312], [7.279, 8.8, 5.146], [4.967, 0.352, 10.753], [2.848, 6.451, 9.531], [1.638, 12.384, 10.102], [13.184, 7.925, 10.501], [7.833, 2.003, 2.368], [11.768, 1.395, 0.636], [4.508, 11.225, 3.997], [5.181, 2.743, 13.63], [9.263, 4.328, 13.602], [5.862, 6.967, 12.323], [10.668, 0.42, 4.688], [8.695, 0.809, 12.26], [10.894, 4.412, 3.163], [3.422, 8.456, 6.443], [8.892, 9.013, 9.773], [2.138, 6.958, 13.296]]}}, "structure_relaxed_by_dft": {"cubic_cell_side_angstrom": 13.712, "positions_angstrom": {"Ga": [[1.674, 9.137, 12.58], [4.484, 8.075, 0.274], [5.823, 7.113, 4.203], [5.239, 9.892, 5.947], [11.213, 3.964, 0.984], [5.163, 7.174, 9.92], [5.767, 1.107, 1.683], [8.184, 10.828, 9.005], [9.224, 6.194, 1.728], [6.675, 1.978, 11.933], [3.5, 1.45, 12.4], [12.377, 7.599, 1.117], [8.365, 0.388, 4.057], [10.541, 5.904, 12.038], [4.345, 1.991, 9.253], [2.028, 1.489, 2.107], [6.265, 11.239, 2.33], [9.384, 2.205, 10.474], [13.051, 1.234, 9.462], [12.09, 0.35, 2.746], [6.884, 3.746, 3.928], [2.995, 9.674, 2.726]], "Ge": [[6.065, 3.545, 8.497], [11.563, 5.928, 9.802], [13.236, 4.869, 8.399], [0.001, 1.606, 12.708], [13.18, 13.711, 7.375], [4.411, 3.699, 3.664], [0.28, 11.326, 1.557], [2.332, 9.927, 10.28], [3.668, 4.729, 1.423], [0.979, 2.976, 9.001], [13.399, 7.527, 3.387], [4.788, 9.629, 9.745], [13.196, 13.27, 11.258], [7.455, 9.292, 12.68], [11.2, 12.147, 10.335], [0.193, 6.75, 6.983], [4.554, 6.312, 6.177], [0.707, 5.647, 4.848], [10.663, 11.491, 4.402], [1.078, 5.778, 11.352], [10.049, 6.907, 8.051], [1.692, 12.431, 7.702], [1.317, 8.153, 8.755], [11.57, 11.862, 7.885], [8.21, 6.271, 6.379], [7.596, 2.154, 7.16], [2.938, 4.603, 5.428], [9.5, 8.159, 11.795], [8.737, 12.591, 10.83], [12.712, 3.734, 4.618], [2.035, 2.669, 6.801], [10.839, 10.232, 11.869], [0.041, 1.674, 5.633], [11.862, 8.099, 6.804], [6.215, 5.951, 7.972]], "Se": [[11.321, 8.212, 4.493], [3.31, 10.282, 0.345], [11.649, 2.797, 10.816], [12.593, 5.589, 13.429], [9.051, 11.369, 13.02], [0.761, 9.793, 3.607], [5.84, 12.787, 0.567], [11.628, 11.87, 1.872], [7.421, 3.83, 10.514], [6.961, 5.768, 2.505], [0.659, 0.143, 3.634], [9.484, 11.202, 6.907], [5.717, 11.146, 8.027], [2.052, 0.145, 0.059], [6.704, 0.452, 5.765], [13.163, 9.616, 13.519], [4.069, 1.275, 3.441], [3.435, 0.754, 7.374], [5.939, 10.751, 11.524], [8.625, 3.786, 5.668], [2.796, 3.183, 10.773], [1.421, 3.702, 1.574], [13.093, 10.124, 7.278], [11.733, 3.756, 6.911], [8.496, 11.958, 2.999], [9.206, 0.97, 8.436], [10.075, 8.337, 1.177], [3.83, 7.405, 2.641], [6.693, 9.066, 1.279], [7.171, 8.931, 4.995], [5.15, 0.362, 10.905], [2.839, 6.326, 9.532], [1.62, 12.304, 10.266], [13.174, 7.748, 10.51], [7.872, 2.094, 2.373], [11.753, 1.622, 0.709], [4.397, 11.285, 3.952], [5.122, 2.802, 13.695], [9.12, 4.568, 13.487], [5.879, 6.963, 12.296], [10.693, 0.549, 4.725], [8.754, 1.154, 12.575], [10.698, 4.878, 3.09], [3.373, 8.434, 6.406], [8.557, 8.299, 9.46], [2.122, 6.917, 13.324]]}}, "run_times": ["melt and quench on a learned NEP in LAMMPS, and an anneal on PET-MAD-S 1.6, 6 runs (97 to 103 atoms): 1,045 to 1,125 s each on 4 vCPUs (AMD EPYC).", "r²SCAN+rVV10 relaxation in VASP, 6 runs (97 to 103 atoms): 419 to 1,250 s each on 16 vCPUs (AMD EPYC, Intel Xeon).", "r²SCAN response to a field in VASP, 4 runs (97 to 103 atoms): 1,177 to 2,263 s each on 16 vCPUs (AMD EPYC, Intel Xeon).", "r²SCAN+rVV10 force constants in VASP, 4 runs (97 to 103 atoms): 550 to 824 s each on 16 vCPUs (AMD EPYC, Intel Xeon).", "r²SCAN+rVV10 elastic constants in VASP, 6 runs (97 to 103 atoms): 835 to 1,574 s each on 16 vCPUs (AMD EPYC, Intel Xeon).", "HSE06 levels in VASP, 4 runs (97 to 103 atoms): 171 to 206 s each on 16 vCPUs (AMD EPYC).", "r²SCAN optical spectrum in VASP, 4 runs (97 to 103 atoms): 464 to 637 s each on 16 vCPUs (AMD EPYC)."]}